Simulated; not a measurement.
{"formula": "Ba2GaAl4Si3", "space_group": "P-4m2", "property": "orbital make-up of the electronic states", "method": {"name": "r²SCAN, with Löwdin's projections of the states", "program": "our DFT code", "known_error": "In our tests on 61 crystals, our DFT code and VASP agreed within 0.05 eV on a centre and 1 point on a share nine times in ten, but another choice of orbitals often changes a share by 10 to 60% of itself, and typically moves a centre by 0.1 eV, or by 0.3 for an early metal's d and 0.7 for a metal's p."}, "notes": ["Our DFT code projects the states on free atoms' orbitals, made orthogonal by Löwdin's method, and our own script averages over energy, so counts and shares are approximate.", "A shell's centre is the mean energy of the middle 80% of its filled states, over all its element's atoms, and its marks are the means around their 10% and 90% points. Its count includes its share of the bonds, so a formally empty shell has one too.", "Energies are from the Fermi level, and states are counted down to −17 eV. A shell may have gaps between its marks, so its centre is a mean and needn't be a level. Weight in a distant band can pull a mark far out, and the centre too.", "Densities of states are of both spins, and are converged to about 5%, except beside narrow peaks and in dips. Those at the Fermi level are averaged over about 0.1 eV, so beside a steep edge they take in its tail.", "The rest of the states lies in shells that aren't named, such as most elements' outer s, or in no orbital, as between the atoms. Most metals' empty p shells aren't projected on, so their neighbours' counts and shares take in part of that weight.", "The empty d shell of Ba is projected on for the shares, and not for the counts.", "The d shell of Ba is wide enough to take in part of the neighbours' states, so its weight at the Fermi level can be too high.", "These states are calculated without spin–orbit coupling, which would split Ba 5p."], "structure": {"cell": {"a": 4.666, "c": 10.168}, "sites": [["Ba", "2g", 0, 0.5, 0.243], ["Ga", "1a", 0, 0, 0], ["Al", "1c", 0.5, 0.5, 0.5], ["Al", "1d", 0, 0, 0.5], ["Al", "2g", 0, 0.5, 0.8792], ["Si", "1b", 0.5, 0.5, 0], ["Si", "2g", 0, 0.5, 0.6202]], "relaxed_in": "r²SCAN", "starting_structure": "a calculated one from the Alexandria database"}, "values": {"filled_shells": {"Ba 5p": {"electrons_per_atom": 5.9, "centre_eV": -14.06, "lower_mark_eV": -14.2, "upper_mark_eV": -12.5}, "Ga 4s": {"electrons_per_atom": 1.2, "centre_eV": -6.35, "lower_mark_eV": -9.4, "upper_mark_eV": -1.9}, "Ga 4p": {"electrons_per_atom": 2.4, "centre_eV": -3.18, "lower_mark_eV": -8.9, "upper_mark_eV": -0.8}, "Al 3p": {"electrons_per_atom": 2.1, "centre_eV": -4.32, "lower_mark_eV": -10.1, "upper_mark_eV": -1.1}, "Si 3p": {"electrons_per_atom": 3.2, "centre_eV": -3.52, "lower_mark_eV": -6.7, "upper_mark_eV": -1.5}}, "states_at_the_fermi_level_per_eV_per_atom": 0.32, "mean_states_per_eV_per_atom_in_ranges_from_the_fermi_level": {"−1.5 to 0 eV": 0.25, "−0.3 to 0 eV": 0.27, "0 to 0.3 eV": 0.39, "0 to 1.5 eV": 0.53}, "shares_at_the_fermi_level_percent": {"Al 3p": 30, "Ba 5d": 21, "Si 3p": 16, "Ga 4p": 9, "Ga 4s": 3, "the rest": 22}, "states_at_the_fermi_level_per_eV_per_atom_of_its_element": {"Ba 5d": 0.33, "Ga 4s": 0.084, "Ga 4p": 0.28, "Al 3p": 0.24, "Si 3p": 0.17}}, "ground_state": {"method": "r²SCAN", "program": "our DFT code", "energy_above_hull_meV_per_atom": 90, "magnetic_order": "none"}, "notes_on_the_results": {"notes": ["Within 1.5 eV of the Fermi level the density of states, per eV and atom and averaged over about 0.1 eV, is highest (0.62) at +0.85 eV. Within 1.5 eV of the Fermi level it is lowest (0.18) at −0.85 eV."]}, "run_times": {"this_property": ["Our DFT code, r²SCAN single point with density of states, 2 runs (10 atoms, 256 k-points, 1,372-point k-mesh for the density of states): 36 to 43 s each on 16 vCPUs (Intel Xeon).", "Of these, the runs added for the analysis of the shells (methods run: r²SCAN) used 9.6 vCPU-minutes.", "Of these, the runs added for the analysis of the Fermi level (methods run: r²SCAN) used 11 vCPU-minutes.", "A calculation may also rest on runs that weren't added for it."]}}